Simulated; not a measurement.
{"formula": "AsI3", "space_group": "R-3", "property": "the gap's shift by zero-point motion and by warming, and its slope", "method": {"name": "the gap with temperature, starting from the crystal as relaxed in r²SCAN+rVV10", "program": "VASP 6.6.1; our DFT code; the learned potential PET-OMAD", "settings": {"functional": "r2SCAN"}, "run_in": "r²SCAN", "in_general": "Second-order perturbation theory (Allen, Heine and Cardona, non-adiabatic) shifts the ground state's band edges by PBEsol's or r²SCAN's harmonic phonons, corrected for long polar waves. Thermal expansion comes from a learned potential, which relaxes the crystal itself, and its effect from the ground state's method. Anharmonicity, spin–orbit coupling and excitons are omitted. PBE's zero-point shifts mostly lie within 25% of measured ones (Miglio and others, 2020), and slopes are usually too gentle. A run that names no functional takes r²SCAN where the tool allows that for the crystal, and otherwise PBEsol. In our tests on 15 crystals, r²SCAN's zero-point shifts were 40% over measured ones at the median. PBEsol's shifts are ABINIT's or Quantum ESPRESSO 7.5's, with our own pseudopotentials. r²SCAN's are VASP's, from displaced supercells. Our scripts join the sums and work out α, the expansion, supercells' force constants and, outside ABINIT, the longest waves."}, "values": {"zero-point_shift_of_the_gap_with_r²SCAN's_phonons_in_meV": null, "shift_of_the_gap_at_300_K_from_the_static_crystal's_with_r²SCAN's_phonons_in_meV": null, "change_of_the_gap_with_temperature_near_300_K_with_r²SCAN's_phonons_in_meV/K": null, "change_of_the_gap_with_temperature_near_300_K_at_a_fixed_lattice_with_r²SCAN's_phonons_in_meV/K": -1.413, "zero-point_shift_of_the_gap_at_a_fixed_lattice_with_r²SCAN's_phonons_in_meV": -183, "shift_of_the_gap_at_300_K_at_a_fixed_lattice_with_r²SCAN's_phonons_in_meV": -520, "band_gap_at_300_K_with_r²SCAN's_phonons_in_eV": null, "Fröhlich_coupling_α_of_the_more_strongly_coupled_carrier_with_r²SCAN's_phonons": 2.1}, "structure": {"cell": {"a": 7.156, "c": 20.419}, "sites": [["As", "6c", 0, 0, 0.1824], ["I", "18f", 0.0055, 0.3251, 0.7495]], "relaxed_in": "r²SCAN+rVV10", "starting_structure": "a measured one from the Crystallography Open Database"}, "notes_on_the_results": {"notes": ["The gap with temperature, by the non-adiabatic theory of Allen, Heine and Cardona in VASP, with r²SCAN's electrons and harmonic phonons in the ground state's own cell. Between the ground state's band edges this calculation has a gap of 2.36 eV.", "At a fixed lattice, zero-point motion moves the valence edge (at a point near k = (0.19, −0.11, 0.67)) by +59 meV and the conduction edge (at a point near k = (0.24, −0.1, 0.24)) by −124, and so the gap by −183. At 300 K these are +153, −367 and −520 meV.", "For comparison, the long-range field of polar phonons alone would bind a hole by 41 meV (α = 2.1, with ⟨√m⟩² = 1.4 electron masses), and an electron by 30 meV (α = 1.6, with ⟨√m⟩² = 0.73 electron masses). That is Fröhlich's αħω, with ε∞ = 7.0, ε₀ = 14.0 and a mean polar phonon of 19 meV. The Born charges and ε∞ are by perturbation theory in our DFT code, with r²SCAN.", "The phonons' mean energy is 11 meV. The atoms' root mean square displacements along one axis at 0 and 300 K are, in pm: As 5.1 and 15.3; I 4.9 and 15.8.", "The thermal expansion is left out, since in the learned potential PET-OMAD, which relaxes the structure in place of DFT, some modes change so steeply with strain that the approximation fails by 300 K, as it does near a soft mode or in a very anharmonic crystal. Taken at face value it gives a mean linear coefficient of 69.5 × 10⁻⁶/K.", "Without the expansion there are no totals. At a fixed lattice, the gap changes by −1.413 meV/K near 300 K.", "The phonons were calculated in one supercell, of 64 atoms and with one wave vector for its electrons, and interpolated to a mesh of 10×10×10, with a correction for longer polar waves. Halving that mesh moves the shifts at 0 and 300 K by 50 and 32 meV, and the slope by 0.08 meV/K. The sum's broadening, of 20 meV, makes the polar phonons' part of the slope a tenth or two too steep. The valence edge's shift was taken 0.12 Å⁻¹ from it, at the nearest point that the sums' meshes hold, which makes it less sure. The conduction edge's shift was taken 0.09 Å⁻¹ from it, at the nearest point that the sums' meshes hold, which makes it less sure. Spin–orbit coupling is left out, which with I can change an edge and its shift."]}, "run_times": {"this_calculation": ["Our DFT code, r²SCAN single point (8 atoms, 4×4×4 k-mesh): 6 s on 4 vCPUs (AMD EPYC).", "Our DFT code, r²SCAN DFPT permittivity and Born charges with their ground state (8 atoms, 4×4×4 k-mesh, 6×6×6 k-mesh for the field's response in a reduced basis): 3.7 min on 16 vCPUs (AMD EPYC).", "The learned potential PET-OMAD, relaxation, and quasi-harmonic phonons in supercells (8-atom unit cell): 2.1 min on 4 vCPUs (AMD EPYC).", "Our DFT code, r²SCAN+rVV10 single point with band energies, 4 runs (8 atoms, 50 k-points): from 17 s (bands at 1 k-point) to 21 s (bands at 19 k-points) on 4 vCPUs (AMD EPYC), summing to 77 s."]}}